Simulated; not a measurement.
{"formula": "Cs3Tb3NpS8", "space_group": "R-3m", "property": "relaxed structure and formation energy", "method": {"name": "r²SCAN+rVV10", "program": "our DFT code", "known_error": "On compounds of Pa to Cm in our tests, with or without rVV10, it missed over 50 measured formation enthalpies by 0.07 to 0.08 eV per atom and 147 volumes by 2.2% on average."}, "notes": ["A learned potential took the relaxation's first steps, and DFT finished it. No distortion of lower symmetry was looked for, except any that an order of spins or orbitals brings, so the crystal may be unstable against one.", "The values with spin–orbit coupling rest on a further run, with no atom moved and the spins started along c. All the others leave it out. With Pa to Cm we haven't tested the coupling's effect on the formation energy against measurement, and it can differ much between functionals and between programs.", "The hull is built from a list of measured and predicted phases of these elements, in the same method. Most of those were relaxed by a learned potential and then loosely by DFT, which in a few left the potential's cell as it was.", "A label such as S1 counts that element's sites, in the structure's order.", "The formation energy is relative to bcc Cs, hcp Tb (taken without spin, though weak 5d moments would lower that metal by about 20 meV per atom in r²SCAN with 4f frozen), α-Np and orthorhombic S₈.", "Our list of phases has no other structure of this formula, so none was compared.", "Tb is calculated as trivalent, with its 4f electrons held in the core, so their moment and levels are left out. Its PAW file is pslibrary's, regenerated with an added f projector that was set by agreement with VASP.", "Holding 4f in the core leaves false steps in formation energy from one lanthanide to the next. The energy above the hull mostly cancels these steps. A frozen 4f shell overstates the lanthanides' contraction. In our r²SCAN tests against measured cells, insulators' volumes were typically 2% too large with Pr or Nd and 1 to 2% too small with Dy to Tm, against 0.5% too large with Y, La or Lu.", "A partly filled 5f shell has several states in r²SCAN, and a calculation can end in one that is up to 0.1 eV per atom above the lowest, with another gap and another ranking of the magnetic orders.", "The moments on neptunium are the spins alone, without the orbital moment, which opposes the spin and is usually as large or larger. The real moments on neptunium, and their order, may be quite different, or they may vanish.", "Neptunium has no stable isotope, so this crystal is radioactive.", "In our tests on compounds of Th, Pa and U, spin–orbit coupling's change in the formation energy was up to 0.08 eV per atom more positive in VASP than in our DFT code.", "Its values with spin–orbit coupling are our DFT code's without it, plus the changes that VASP finds in r²SCAN, since our DFT code can't add it with our PAW files that hold 4f electrons in the core.", "r²SCAN+rVV10 can choose the wrong magnetic order, or give one to a crystal that really has none."], "values": {"formation_energy_eV_per_atom": -2.103, "energy_above_hull_meV_per_atom": 11, "band_gap_eV": 1.12, "gap_is_direct": true, "least_direct_gap_eV": 1.12, "density_g_per_cm3": 4.96, "volume_Å3_per_atom": 30.55, "magnetic_order_without_4f_moments": "antiferromagnetic", "kind_of_order_is_decided_in_this_method": true, "net_moment_without_4f_moments_μB_per_formula_unit": 0.0, "formation_energy_with_spin_orbit_eV_per_atom": -2.102, "band_gap_with_spin_orbit_eV": 1.27, "dimensions_of_bonding": 3, "is_polar": false, "nearest_neighbours_Å": {"Np–S": 2.72, "Tb–S": 2.76, "Cs–S": 3.48}, "neighbours": {"Cs": "6 S (4 at 3.48 and 2 at 3.49 Å)", "Tb": "6 S (2 at 2.76 and 4 at 2.77 Å) [TbS₆ octahedron, angles 84 to 96°]", "Np": "6 S at 2.72 Å [NpS₆ octahedron, angles 87 to 93°]", "S1": "3 Tb at 2.76 Å and 3 Cs at 3.49 Å", "S2": "1 Np at 2.72 Å, 2 Tb at 2.77 Å and 2 Cs at 3.48 Å"}, "lowest_mixture_of_other_formulas": [{"formula": "CsTbS2", "space_group": "P6_3/mmc", "share_of_atoms": 0.8, "formation_energy_eV_per_atom": -2.178, "structure_is_from": "the Materials Project"}, {"formula": "Np3S5", "space_group": "Pnma", "share_of_atoms": 0.133, "formation_energy_eV_per_atom": -2.07, "structure_is_from": "the Materials Project"}, {"formula": "NpS3", "space_group": "P2_1/m", "share_of_atoms": 0.067, "formation_energy_eV_per_atom": -1.421, "structure_is_by_analogy": true}], "energy_above_that_mixture_meV_per_atom": 11}, "structure": {"cell": {"a": 8.056, "c": 24.466}, "sites": [["Cs", "9d", 0.5, 0, 0.5], ["Tb", "9e", 0.5, 0, 0], ["Np", "3a", 0, 0, 0], ["S", "6c", 0, 0, 0.2729], ["S", "18h", 0.1637, 0.8363, 0.0601]], "relaxed_in": "r²SCAN+rVV10", "before_relaxation": {"source": "a calculated one from the Alexandria database", "space_group": "R-3m", "cell": {"a": 8.154, "c": 24.61}, "sites": [["Cs", "9d", 0.5, 0, 0.5], ["Tb", "9e", 0.5, 0, 0], ["Np", "3a", 0, 0, 0], ["S", "6c", 0, 0, 0.2733], ["S", "18h", 0.1631, 0.8369, 0.0589]]}}, "notes_on_the_results": {"notes": ["Through its 6 S, Tb shares edges with 4 Tb and 2 Np. Through its 6 S, Np shares edges with 6 Tb. That count leaves out Cs.", "The spins lie 8.1 Å or more apart and hardly couple, so they would be paramagnetic at all but the lowest temperatures.", "Its gap is called direct or indirect in the zone of the magnetic cell, which is twice as large as the crystal's primitive cell and folds its bands. r²SCAN puts the filled 5f levels of neptunium too high and the empty ones too low, so the real gap may be much wider than r²SCAN's.", "In VASP's r²SCAN, the gap with spin–orbit coupling is 1.31 eV, against 1.15 eV without it. Its band edges weren't searched for again with spin–orbit coupling, so its gap with that may be too wide."]}, "run_times": {"relaxation_and_ground_state": ["The learned potential PET-OMat, first guess at the structure, which DFT may not use (15 atoms): 12 s on 4 vCPUs (AMD EPYC).", "Our DFT code, r²SCAN+rVV10 single point, 5 runs (15 atoms): from 26 s (25 k-points, light settings) to 1.8 min (25 k-points, spin-polarised) on 4 vCPUs (Intel Xeon), summing to 3.9 min.", "Our DFT code, r²SCAN+rVV10 single point, 6 runs (spin-polarised): from 18 s (30 atoms, 16 k-points, light settings) to 98 s (30 atoms, 64 k-points) on 16 vCPUs (Intel Xeon), summing to 4.3 min.", "Our DFT code, r²SCAN+rVV10 relaxation (15 atoms, 25 k-points, spin-polarised, 5 steps): 1.7 min on 16 vCPUs (Intel Xeon).", "Our DFT code, r²SCAN+rVV10 single point with band energies, 2 runs (30 atoms, 64 k-points, spin-polarised): 3.0 min (bands at 41 k-points) and 3.1 min (bands at 42 k-points) on 16 vCPUs (Intel Xeon)."]}}